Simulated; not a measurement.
{"formula": "Ca2MnIr2", "space_group": "Immm", "property": "plasma frequency and Fermi velocity", "method": {"name": "r²SCAN", "program": "The DFT code and BoltzTraP2 26.3.1", "known_error": "In our tests on 28 metals, its plasma frequencies missed the measured ones by 13% in the median and were mostly too high, most of all in the magnets Fe and FeSn, at 1.7 and 2.6 times the measured."}, "notes": ["BoltzTraP2 interpolated the bands from 6460 irreducible k-points. The sums over the Fermi surface are at 300 K, without spin–orbit coupling. The plasma frequency is Drude's, unscreened. All electrons are taken to have one mean free path λ, which isn't calculated. Correlations that make electrons heavier are left out.", "These are the figures of the magnetic order that is given, and can change much with that order.", "The remaining notes are on the crystal's structure and ground state.", "r²SCAN can give a metal moments that are too large, or that the real one lacks, and can choose the wrong order."], "structure": {"cell": {"a": 4.237, "b": 5.432, "c": 8.996}, "sites": [["Ca", "4i", 0, 0, 0.3006], ["Mn", "2b", 0, 0.5, 0.5], ["Ir", "4g", 0, 0.2648, 0]], "relaxed_in": "r²SCAN", "starting_structure": "a calculated one from the Alexandria database"}, "values": {"plasma_frequency_eV": 3.02, "rms_fermi_velocity_1e5_m_per_s": 3.83, "resistivity_times_mean_free_path_1e-16_ohm_m2": 23.3, "lowest_plasma_frequency_eV": 2.25, "highest_plasma_frequency_eV": 3.92, "resistivity_times_mean_free_path_along_best_axis_1e-16_ohm_m2": 14.7, "resistivity_times_mean_free_path_along_worst_axis_1e-16_ohm_m2": 37.9, "spin_polarisation_of_current_percent": 8}, "ground_state": {"method": "r²SCAN", "program": "dft", "energy_above_hull_meV_per_atom": 0, "magnetic_order": "ferrimagnetic"}, "notes_on_the_results": {"notes": ["The plasma frequency is 3.92 eV along b, 2.62 along a and 2.25 along c, with a root mean square of 3.02.", "The resistivity times λ is 14.7 × 10⁻¹⁶ Ω m² along b, 29.1 along a and 37.9 along c, with a harmonic mean of 23.3.", "The mean plasma frequency is 2.21 eV for the majority spin and 2.05 eV for the minority spin, which add in squares. In these sums the two spins have 0.20 and 0.29 states per eV and atom, with root-mean-square velocities of 4.37 and 3.39 × 10⁵ m/s. With one relaxation time, the current's spin polarisation is 8%, in favour of the majority spin."]}, "run_times": {"this_property": ["r²SCAN single point with band energies, 22 runs (10 atoms, 432 k-points, spin-polarised): from 40 s (bands at 376 k-points) to 77 s (bands at 646 k-points) on 16 vCPUs (AMD EPYC), summing to 22 min.", "BoltzTraP2, band interpolation and Boltzmann transport, 4 runs (10 atoms, 12 bands): from 5 s (114 irreducible k-points) to 34 s (2,186 irreducible k-points) on 4 vCPUs (AMD EPYC), summing to 53 s.", "BoltzTraP2, band interpolation and Boltzmann transport (10 atoms, 12 bands, 6,460 irreducible k-points): 2.6 min on 32 vCPUs (AMD EPYC).", "Together these used 7.4 vCPU-hours."]}}